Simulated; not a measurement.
{"formula": "CaGeSiO5", "space_group": "C2/c", "property": "point defect", "of": {"defect": "Ca vacancy"}, "method": {"name": "r²SCAN supercell at one k-point, searched from several starting structures in PBEsol, corrected for its size, and set against HSE06's band edges", "program": "VASP 6.6.1, with our DFT code for the band edges and the permittivity, and pydefect 0.10.1 for the correction"}, "notes": ["Charges from +2 to −2 were calculated, in a supercell of 80 atoms whose images lie 9.6 Å apart. There, at one mean-value k-point, away from Γ, VASP relaxed 38 defect structures with PBEsol, and then, with r²SCAN, the best at each charge that the defect held. A relaxation stops, often at its first step in the second functional, once it is predicted to gain under 4 meV more in the first or 8 meV in the second, and that gain is counted. One that runs out of steps may have up to 50 meV left. The size correction (after Kumagai and Oba) uses a static permittivity of 9.5 to 11.9 by axis.", "Only the nearest neighbours are listed, so longer bonds may be left out.", "The remaining notes are on the crystal's structure and ground state.", "The gap in r²SCAN is typically 20 to 30% too narrow, by our tests."], "caution": "Some of these results are doubtful; see the notes after them.", "values": {"stable_charges": null, "transition_levels": null, "formation_energy_with_fermi_level_at_valence_band_top_eV": null, "formation_energy_with_fermi_level_in_mid_gap_eV": null}, "structure": {"cell": {"a": 6.483, "b": 8.606, "c": 6.767, "beta": 113.52}, "sites": [["Ca", "4e", 0, 0.3326, 0.25], ["Ge", "4a", 0, 0, 0], ["Si", "4e", 0, 0.6843, 0.25], ["O", "4e", 0, 0.0714, 0.25], ["O", "8f", 0.1014, 0.2063, 0.6121], ["O", "8f", 0.1887, 0.433, 0.9148]], "relaxed_in": "r²SCAN", "starting_structure": "a calculated one from the Open Quantum Materials Database"}, "ground_state": {"method": "r²SCAN", "program": "our DFT code", "energy_above_hull_meV_per_atom": 0, "magnetic_order": "none"}, "notes_on_the_results": {"notes": ["The band edges are HSE06's, by our DFT code, 5.7 eV apart. Aligned by the mean electrostatic potential, HSE06's valence-band top lies 0.87 eV below r²SCAN's, and its conduction-band bottom 0.32 eV above r²SCAN's, whose gap is 4.53 eV with the supercell's settings. Unless it is said below, a deep level stays put while those edges move, so its depth changes by that edge's shift.", "The defect's levels aren't settled, since at a charge of 0 a run didn't finish or didn't settle.", "The study goes on without counting those runs of the defect, so none of the numbers below is settled. As the Fermi level rises through the gap, the defect's charge goes from +1 to −1, then −2. (+1/−1) lies 0.58 eV above the valence-band top and 5.14 eV below the conduction-band bottom. It takes more than one electron at once (negative U), and there the charge 0 lies 0.27 eV higher. (−1/−2) lies 1.66 eV above the valence-band top and 4.06 eV below the conduction-band bottom.", "At a charge of −2, its 7 nearest O (at first 2.25 to 2.52 Å away) move about 0.1 Å outwards. At a charge of −1, with one unpaired electron and 72% of the atoms' spin on one O, its 7 nearest O (at first 2.25 to 2.52 Å away) move by up to 0.1 Å outwards and 0.1 Å inwards. At a charge of +1, with one unpaired electron and 74% of the atoms' spin on one O, one O atom nearby moves 1.9 Å towards the site, and then has 1 O at 1.38 Å.", "Formation energy, not settled: 1.46 eV with the Fermi level in mid-gap (4.36 eV at the valence-band top and −4.27 eV at the conduction-band bottom), under the conditions of growth that favour the defect most, with a chemical potential, counted from the element at 0 K, of −6.32 eV for Ca, in equilibrium with O₂ gas at 1000 K and 1 bar, solid SiO₂ from the Materials Project and solid GeO₂ from the Materials Project. Under the conditions that favour it least, it costs 1.92 eV more. Where the energy is below zero, the defect would form until it had moved the Fermi level.", "At a charge of −1 the defect can capture an electron from the conduction-band bottom, which frees 4.06 eV. Its luminescence isn't settled, since its levels aren't, so these numbers are only for information. The atoms then move, by 2.0 amu^½ Å in mass-weighted distance, and give 1.24 eV to phonons, so the emission peaks at 2.82 eV. Of that relaxation, 0.39 eV is the correction for the cell's size, mostly for the ions' polarisation beyond it. The motion and its forces are only those within the cell. By the forces that set off that motion, the phonons' mean energy is 68 meV, and so the Huang–Rhys factor is 18. That makes the band 0.69 eV wide at half its height in the cold, and 0.74 eV at 300 K. The two states' parabolas cross 1.6 eV up, which is the classical barrier to capture without light. Any error in HSE06's gap passes into these energies.", "At a charge of 0 at least one starting structure didn't settle, or rearranged the whole cell, and is left out. At a charge of 0 or above, the vacancy's holes can bond the anions around it in many ways. So further starting structures brought those anions together, or moved one towards the empty site. The most promising new structures, if any, were also relaxed in r²SCAN, and count where it finds them clearly lower. A still lower one isn't ruled out. (+1/−1) lies inside r²SCAN's own valence band, and is in the gap only if it really stays put while that edge moves to HSE06's."], "on_the_method": {"known_error": "This sort of defect wasn't checked systematically, but donors' levels deeper than 0.1 eV were 0.4 eV from measured ones on average, and anion vacancies' 0.6 eV; formation energies were 0.5 eV off for Schottky and Frenkel pairs, nearly all in halides, and a like calculation of neutral oxygen vacancies was 0.8 eV off."}}, "run_times": {"this_property": ["Our DFT code, r²SCAN single point (16 atoms, 63 k-points): 8 s on 4 vCPUs (AMD EPYC).", "Our DFT code, HSE06 single point with band energies (16 atoms, 30 k-points, bands at 1 k-point): 46 s on 16 vCPUs (AMD EPYC).", "Our DFT code, r²SCAN single point with band energies (16 atoms, 135 k-points, bands at 4 k-points): 15 s on 4 vCPUs (AMD EPYC).", "Our DFT code, r²SCAN DFPT Γ-point phonons, permittivity and Born charges with their ground state (16 atoms, 63 k-points, further k-points of its own for the field's response): 18 s on 16 vCPUs (AMD EPYC).", "pydefect, finite-size charge corrections, 31 runs: 2 to 3 s each on 4 vCPUs (AMD EPYC), summing to 73 s.", "Its runs, timed or not, include those on the perfect crystal, and any on an element, but not those behind its hull of competing phases."]}}